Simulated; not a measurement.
{"formula": "RbLiThS3", "space_group": "Cmcm", "property": "Bader charges", "method": {"name": "r²SCAN+rVV10, with Bader's analysis of the density", "program": "our DFT code", "known_error": "In our tests on over 100 crystals, our DFT code's and VASP's mean charges of an element differed by 0.01 e in the median, and by about 0.3 e at most, in perchlorates, where our DFT code's match a calculation with all the electrons."}, "notes": ["Sites are numbered by element in the order of the structure's list, and are given only where an element's atoms differ by 0.05 e or more.", "A Bader charge is not an oxidation state: in a salt it's usually smaller, and in an alloy it also counts how the atoms share the space.", "Our own script averages the atoms' charges, and gives any maximum of the density on a bond between two like atoms of a non-metal or metalloid to those atoms.", "The values leave out spin–orbit coupling.", "The remaining notes are on the crystal's structure and ground state.", "The gap in r²SCAN+rVV10 is typically 20 to 30% too narrow, by our tests."], "structure": {"cell": {"a": 4.193, "b": 14.026, "c": 10.802}, "sites": [["Rb", "4c", 0, 0.2603, 0.25], ["Li", "4c", 0, 0.5389, 0.25], ["Th", "4a", 0, 0, 0], ["S", "4c", 0, 0.9479, 0.25], ["S", "8f", 0, 0.3765, 0.5569]], "relaxed_in": "r²SCAN+rVV10", "starting_structure": "a calculated one from the Open Quantum Materials Database"}, "values": {"mean_charges_e": {"Rb": 0.83, "Li": 0.87, "Th": 2.36, "S": -1.35}, "charges_of_unlike_sites_e": {"S1": -1.4, "S2": -1.33}, "mean_basin_volumes_Å3": {"Rb": 28.2, "Li": 3.4, "Th": 21.0, "S": 35.4}}, "ground_state": {"method": "r²SCAN+rVV10", "program": "our DFT code", "energy_above_hull_meV_per_atom": 0, "magnetic_order": "none"}, "run_times": {"this_property": ["Our DFT code, r²SCAN+rVV10 single point with Bader charges (12 atoms, 144 k-points): 34 s on 4 vCPUs (Intel Xeon)."]}}